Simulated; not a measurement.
{"formula": "BaAl2O(BO3)2", "space_group": "R32", "property": "surface energy and band edges", "of": {"face": "(1 0 -1 4)", "termination": "AlO, with O at 0.12 Å beneath it as cut"}, "method": {"name": "r²SCAN on a slab, with HSE06 for the band edges that are marked so", "program": "dft", "known_error": "In our tests on ten faces, ionisation energies were on average 0.4 eV off in HSE06 and 0.8 in r²SCAN, and up to 1.1 and 1.7 too low (MgO), and seven faces' affinities 0.3 and 0.4 eV off on average, and up to 0.9 and 1.2; the surface energy is untested."}, "notes": ["The band edges are the crystal's own, and leave out the face's states in the gap.", "The cut breaks 7.9 Ba–O (2.75 to 3.27 Å) and 4.0 Al–O (1.77 Å) bonds per nm², for the two new faces together.", "The slab is bare and stoichiometric. A learned potential (PET-OMat) chose its cut and starting positions, from which r²SCAN relaxed it, with its middle held. A reconstruction may have been missed.", "The remaining notes are on the crystal's structure and ground state.", "The gap in r²SCAN is typically 20 to 30% too narrow, by our tests."], "structure": {"cell": {"a": 5.022, "c": 24.519}, "sites": [["Ba", "3a", 0, 0, 0], ["Al", "6c", 0, 0, 0.4315], ["B", "6c", 0, 0, 0.2632], ["O", "3b", 0, 0, 0.5], ["O", "18f", 0.0269, 0.5748, 0.9328]], "relaxed_in": "r²SCAN", "starting_structure": "a calculated one from the Materials Project", "slab": {"atoms": 60, "thickness_A": 17.7, "surface_cell": {"a": 5.02, "b": 10.02, "gamma": 90.0}}}, "values": {"surface_energy_J_per_m2": 0.83, "ionisation_energy_eV": 6.48, "electron_affinity_eV": 1.21, "ionisation_energy_hse06_eV": 7.29, "electron_affinity_hse06_eV": 0.9, "gap_at_face_eV": 4.35, "filled_surface_states_above_valence_top_eV": 0.51, "empty_surface_states_below_conduction_bottom_eV": 0.42, "tensile_surface_stress_averaged_over_directions_N_per_m": 0.1, "outer_atoms_move_out_from_slab_middle_A": {"Al": -0.5, "O": 0.06}}, "ground_state": {"method": "r²SCAN", "program": "dft", "energy_above_hull_meV_per_atom": 18, "magnetic_order": "none"}, "run_times": {"this_property": ["The learned potential PET-OMat, first guess at the structure, which DFT may not use (12 atoms): 8 s on 4 vCPUs (Intel Xeon).", "The learned potential PET-OMat, screening and relaxations of candidate slabs, 3 runs (at most 128 atoms): from 2.0 min (1 face) to 9.5 min (12 faces) on 16 vCPUs, summing to 15 min.", "r²SCAN relaxation in a fixed cell, 6 runs (8 k-points, cell with vacuum): from 22 s (36 atoms, 6 steps) to 1.7 min (72 atoms, 14 steps) on 16 vCPUs, summing to 5.0 min.", "r²SCAN single point, 8 runs: from 12 s (12 atoms, 56 k-points) to 57 s (48 atoms, 6 k-points, cell with vacuum) on 4 vCPUs, summing to 4.3 min.", "r²SCAN single point, 4 runs (cell with vacuum): from 19 s (36 atoms, 12 k-points) to 35 s (72 atoms, 12 k-points) on 16 vCPUs (AMD EPYC), summing to 1.8 min.", "r²SCAN single point with band energies, 3 runs (cell with vacuum): from 64 s (60 atoms, 8 k-points, bands at 18 k-points) to 89 s (72 atoms, 12 k-points, bands at 22 k-points) on 16 vCPUs (AMD EPYC), summing to 3.6 min.", "r²SCAN single point with band energies (12 atoms, 32 k-points, bands at 1 k-point): 7 s on 4 vCPUs (AMD EPYC).", "HSE06 single point with band energies (12 atoms, 32 k-points, bands at 1 k-point): 11 s on 16 vCPUs (Intel Xeon).", "HSE06 single point, 3 runs (6 k-points, cell with vacuum): from 4.8 min (36 atoms) to 13 min (48 atoms) on 16 vCPUs (AMD EPYC), summing to 27 min.", "Together these used 14 vCPU-hours.", "These runs were for 3 cuts of its faces together."]}}